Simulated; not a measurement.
{"series": "Ions by the loss of NH2 from Si(NH2)ₙ, in the gas", "what_changes": "the number of NH2 ligands, n", "about": "These values are gathered from the members' own records, and the series may have further members that aren't given here. A pair of members is compared in the methods that have both. The methods disagree on it if two put it in opposite orders, each by more than any stated margin, and it's otherwise too close to tell if one is within that margin. Signs are counted likewise. A percentage is null where the mean size is within the margin. Agreement between methods doesn't show that they're right.", "quantities": [{"quantity": "the threshold at 0 K of dissociative attachment, with the electron on what is lost, in eV", "methods_and_checks": ["A threshold is the least energy that an electron has to bring for the parts at rest, with no barrier or resonance calculated, and a negative one means that the step gives out energy. Single points in PySCF, in a triple-zeta basis with diffuse functions (quadruple zeta for CCSD(T)), on ωB97X-D3(BJ) structures, with a shared spin–orbit shift and, unless the value is vertical, zero-point energy. A member may never have been made. Each ion has the lowest form that any start reached. Other isomers weren't searched for, and may lie lower. Thresholds of attachment aren't checked against measurements."], "members": [{"member": "e⁻ + Si(NH2) → Si + NH2⁻", "ωB97M-V": 3.76, "PBE0-D3(BJ)": 3.8, "r²SCAN-D4": 3.76, "B2GP-PLYP-D3(BJ)": 3.69, "CCSD(T)": 3.62}, {"member": "e⁻ + Si(NH2)2 → Si(NH2) + NH2⁻", "ωB97M-V": 3.67, "PBE0-D3(BJ)": 3.59, "r²SCAN-D4": 3.52, "B2GP-PLYP-D3(BJ)": 3.58, "CCSD(T)": 3.53}, {"member": "e⁻ + Si(NH2)3 → Si(NH2)2 + NH2⁻", "ωB97M-V": 1.6, "PBE0-D3(BJ)": 1.94, "r²SCAN-D4": 1.97, "B2GP-PLYP-D3(BJ)": 1.76, "CCSD(T)": 1.64}, {"member": "e⁻ + Si(NH2)4 → Si(NH2)3 + NH2⁻", "ωB97M-V": 4.25, "PBE0-D3(BJ)": 4.1, "r²SCAN-D4": 4.0, "B2GP-PLYP-D3(BJ)": 4.15, "CCSD(T)": 4.16}], "agreement": {"margin": 0.05, "all methods": {"on_each_member's_sign": {"agree": 4, "disagree": 0}, "on_each_pair's_order": {"agree": 6, "disagree": 0}}, "PBE0-D3(BJ) against ωB97M-V": {"on_each_member's_sign": {"agree": 4, "disagree": 0}, "on_each_pair's_order": {"agree": 6, "disagree": 0}, "mean_difference": 0.0375, "mean_absolute_difference_as_percent_of_the_mean_size": 4.6, "mean_absolute_difference_in_changes_between_members_as_percent_of_their_mean_size": 19.8}, "r²SCAN-D4 against ωB97M-V": {"on_each_member's_sign": {"agree": 4, "disagree": 0}, "on_each_pair's_order": {"agree": 6, "disagree": 0}, "mean_difference": -0.0075, "mean_absolute_difference_as_percent_of_the_mean_size": 5.8, "mean_absolute_difference_in_changes_between_members_as_percent_of_their_mean_size": 25.0}, "B2GP-PLYP-D3(BJ) against ωB97M-V": {"on_each_member's_sign": {"agree": 4, "disagree": 0}, "on_each_pair's_order": {"agree": 6, "disagree": 0}, "mean_difference": -0.025, "mean_absolute_difference_as_percent_of_the_mean_size": 3.2, "mean_absolute_difference_in_changes_between_members_as_percent_of_their_mean_size": 10.0}, "CCSD(T) against ωB97M-V": {"on_each_member's_sign": {"agree": 4, "disagree": 0}, "on_each_pair's_order": {"agree": 6, "disagree": 0}, "mean_difference": -0.0825, "mean_absolute_difference_as_percent_of_the_mean_size": 3.1, "mean_absolute_difference_in_changes_between_members_as_percent_of_their_mean_size": 7.3}}}, {"quantity": "the threshold at 0 K of dissociative ionisation, in eV", "methods_and_checks": ["A threshold is the least energy that an electron has to bring for the parts at rest, with no barrier or resonance calculated, and a negative one means that the step gives out energy. Single points in PySCF, in a triple-zeta basis with diffuse functions (quadruple zeta for CCSD(T)), on ωB97X-D3(BJ) structures, with a shared spin–orbit shift and, unless the value is vertical, zero-point energy. A member may never have been made. Each ion has the lowest form that any start reached. Other isomers weren't searched for, and may lie lower. The check that follows covers only the members that are marked as within it. On 16 measured thresholds of dissociative ionisation (of halomethanes, three hydrides and three carbonyls), ωB97M-V is off by a mean of 0.25 eV (2.1%), which passes the limit of 3% that was set beforehand, as do its trends."], "members": [{"member": "e⁻ + Si(NH2) → Si⁺ + NH2 + 2 e⁻", "ωB97M-V": 12.33, "PBE0-D3(BJ)": 12.53, "r²SCAN-D4": 12.59, "B2GP-PLYP-D3(BJ)": 12.34, "CCSD(T)": 12.45}, {"member": "e⁻ + Si(NH2)2 → Si(NH2)⁺ + NH2 + 2 e⁻", "ωB97M-V": 10.97, "PBE0-D3(BJ)": 11.1, "r²SCAN-D4": 11.08, "B2GP-PLYP-D3(BJ)": 11.01, "CCSD(T)": 11.08}, {"member": "e⁻ + Si(NH2)3 → Si(NH2)2⁺ + NH2 + 2 e⁻", "ωB97M-V": 10.55, "PBE0-D3(BJ)": 10.56, "r²SCAN-D4": 10.48, "B2GP-PLYP-D3(BJ)": 10.54, "CCSD(T)": 10.63}, {"member": "e⁻ + Si(NH2)4 → Si(NH2)3⁺ + NH2 + 2 e⁻", "ωB97M-V": 10.15, "PBE0-D3(BJ)": 10.06, "r²SCAN-D4": 10.0, "B2GP-PLYP-D3(BJ)": 10.1, "CCSD(T)": 10.23}], "agreement": {"margin": 0.05, "all methods": {"on_each_member's_sign": {"agree": 4, "disagree": 0}, "on_each_pair's_order": {"agree": 6, "disagree": 0}}, "PBE0-D3(BJ) against ωB97M-V": {"on_each_member's_sign": {"agree": 4, "disagree": 0}, "on_each_pair's_order": {"agree": 6, "disagree": 0}, "mean_difference": 0.0625, "mean_absolute_difference_as_percent_of_the_mean_size": 1.0, "mean_absolute_difference_in_changes_between_members_as_percent_of_their_mean_size": 14.2}, "r²SCAN-D4 against ωB97M-V": {"on_each_member's_sign": {"agree": 4, "disagree": 0}, "on_each_pair's_order": {"agree": 6, "disagree": 0}, "mean_difference": 0.0375, "mean_absolute_difference_as_percent_of_the_mean_size": 1.3, "mean_absolute_difference_in_changes_between_members_as_percent_of_their_mean_size": 20.3}, "B2GP-PLYP-D3(BJ) against ωB97M-V": {"on_each_member's_sign": {"agree": 4, "disagree": 0}, "on_each_pair's_order": {"agree": 6, "disagree": 0}, "mean_difference": -0.0025, "mean_absolute_difference_as_percent_of_the_mean_size": 0.3, "mean_absolute_difference_in_changes_between_members_as_percent_of_their_mean_size": 4.2}, "CCSD(T) against ωB97M-V": {"on_each_member's_sign": {"agree": 4, "disagree": 0}, "on_each_pair's_order": {"agree": 6, "disagree": 0}, "mean_difference": 0.0975, "mean_absolute_difference_as_percent_of_the_mean_size": 0.9, "mean_absolute_difference_in_changes_between_members_as_percent_of_their_mean_size": 2.2}}}, {"quantity": "the threshold at 0 K of dissociative attachment, with the electron on what remains, in eV", "methods_and_checks": ["A threshold is the least energy that an electron has to bring for the parts at rest, with no barrier or resonance calculated, and a negative one means that the step gives out energy. Single points in PySCF, in a triple-zeta basis with diffuse functions (quadruple zeta for CCSD(T)), on ωB97X-D3(BJ) structures, with a shared spin–orbit shift and, unless the value is vertical, zero-point energy. A member may never have been made. Each ion has the lowest form that any start reached. Other isomers weren't searched for, and may lie lower. Thresholds of attachment aren't checked against measurements."], "members": [{"member": "e⁻ + Si(NH2) → Si⁻ + NH2", "ωB97M-V": 3.15, "PBE0-D3(BJ)": 2.9, "r²SCAN-D4": 2.77, "B2GP-PLYP-D3(BJ)": 3.09, "CCSD(T)": 2.94}, {"member": "e⁻ + Si(NH2)2 → Si(NH2)⁻ + NH2", "note": "The singlet of Si(NH2)⁻ lies too close to its triplet to be sure of its spin.", "ωB97M-V": 4.41, "PBE0-D3(BJ)": 4.03, "r²SCAN-D4": 3.89, "B2GP-PLYP-D3(BJ)": 4.27, "CCSD(T)": 4.22}, {"member": "e⁻ + Si(NH2)4 → Si(NH2)3⁻ + NH2", "ωB97M-V": 4.11, "PBE0-D3(BJ)": 4.04, "r²SCAN-D4": 3.98, "B2GP-PLYP-D3(BJ)": 4.13, "CCSD(T)": 4.08}], "agreement": {"margin": 0.05, "all methods": {"on_each_member's_sign": {"agree": 3, "disagree": 0}, "on_each_pair's_order": {"agree": 2, "disagree": 1}}, "PBE0-D3(BJ) against ωB97M-V": {"on_each_member's_sign": {"agree": 3, "disagree": 0}, "on_each_pair's_order": {"agree": 2, "disagree": 0, "too_close_to_tell": 1}, "mean_difference": -0.233, "mean_absolute_difference_as_percent_of_the_mean_size": 6.0, "mean_absolute_difference_in_changes_between_members_as_percent_of_their_mean_size": 24.6}, "r²SCAN-D4 against ωB97M-V": {"on_each_member's_sign": {"agree": 3, "disagree": 0}, "on_each_pair's_order": {"agree": 2, "disagree": 1}, "mean_difference": -0.343, "mean_absolute_difference_as_percent_of_the_mean_size": 8.8, "mean_absolute_difference_in_changes_between_members_as_percent_of_their_mean_size": 31.0}, "B2GP-PLYP-D3(BJ) against ωB97M-V": {"on_each_member's_sign": {"agree": 3, "disagree": 0}, "on_each_pair's_order": {"agree": 3, "disagree": 0}, "mean_difference": -0.06, "mean_absolute_difference_as_percent_of_the_mean_size": 1.9, "mean_absolute_difference_in_changes_between_members_as_percent_of_their_mean_size": 12.7}, "CCSD(T) against ωB97M-V": {"on_each_member's_sign": {"agree": 3, "disagree": 0}, "on_each_pair's_order": {"agree": 3, "disagree": 0}, "mean_difference": -0.143, "mean_absolute_difference_as_percent_of_the_mean_size": 3.7, "mean_absolute_difference_in_changes_between_members_as_percent_of_their_mean_size": 14.3}}}]}